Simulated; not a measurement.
{"film": "Ni2Al3", "face": "Ni₂Al₃(10-11)", "precursor": "Ni(CO)4", "co_reactants": ["Al(CH3)3", "H2"], "about": "A calculated cycle of thermal atomic layer deposition (ALD), in growth on one face of the film itself, so it says nothing of nucleation on another material. Its values are calculated, and use a measurement only where they say so. The precursor and the process may never have been tried, and volatility wasn't calculated. * marks an adsorbed species, (g) a gas and (s) a solid. Formulas show which atoms are joined, and no multiple bonds.", "caveat": "In rev-vdW-DF2's tests of this slab with Cl, CO and an adatom, a finer k-mesh than the energies' moved an energy of adsorption by up to 0.01 eV (0.9%), a wider cell (where the site was the same) by 0.01 eV (0.9%), and more held layers by 0.04 eV (2.9%), where the percentages are of those energies' mean size.", "series": ["Thermal ALD on Ni₂Al₃(10-11) with Al(CH3)3 and then H2, in which the metal's precursor changes", "Thermal ALD on Ni₂Al₃(10-11) from Ni(CO)4, in which the co-reactant changes", "Thermal ALD from Ni(CO)4 and Al(CH3)3 and then H2, in which the film or its face changes"], "conditions": "Ni(CO)4 at 10 Pa for 2 s, then Al(CH3)3 at 100 Pa for 10 s, then H2 at 100 Pa for 10 s, each followed by 5 s in vacuum. Single Al(CH3)3 units are in equilibrium with larger molecules, which are taken to land as such units with no barrier.", "method": {"slab": "The slab was cut from the crystal at rev-vdW-DF2's lattice (a = 4.023, c = 4.895 Å), and is 8.5 Å thick, with its lowest 56% of atoms held and Al outermost. In rev-vdW-DF2 it had the lowest surface energy of 27 endings of 9 low-index faces that aren't polar, each in its smallest cell, at chemical potentials midway between those of the film's equilibria with its two neighbouring solids.", "dft": "Plane-wave PAW DFT in our DFT code. Each adsorbed fragment and each step was calculated alone on a slab about 11 to 14 Å wide. Learned potentials proposed poses and paths, and rev-vdW-DF2 gave the structures and the adsorbates' harmonic vibrations. r²SCAN+rVV10, optB88-vdW and RPBE are single points on those. optB88-vdW is close kin to rev-vdW-DF2, so their agreement shows little. RPBE has no dispersion, and can leave a molecule unbound on those structures, which acts as a false barrier to its landing, so its kinetics means little for bulky precursors.", "network": "The steps were listed by rule: the loss of each ligand, the scissions of small fragments, chosen transfers of H and of ligands, and the ways to volatile products. A step outside that list may be faster. A metal complex or silane that any of our cycles doses is taken only in the pose in which it lands, even where a step makes it on the face. Some have a form that is lower by 0.2 to about 2 eV, so such a step can be far too slow. No step here joins C* to C2*, which can matter. The co-reactant by itself runs on all this cycle's steps, which depend on the precursor's ligands, so its own deposit, and whether growth counts as self-limited, can differ greatly between cycles on one face.", "rates": "Harmonic transition-state theory, on the adsorbates' own modes less a saddle's lowest, with those under 50 cm⁻¹ raised to that, and ideal gases with their full entropy. There's no tunnelling, and equivalent paths count once. Diffusion and a molecule's landing in its adsorbed state are assumed to have no barrier. An atom joins or leaves a solid, with no barrier, as a bare adatom. On a flat face a lone one usually lies well above the solid, so the last ligand may leave more easily at a real step or island. A metal atom can also do so with one of the face's O, as at a kink, and in a further run with one halogen. Either can give etching, which may or may not be real. Where DFT's layers of a compound film's own elements, or of Al or Zn, gather into islands, atoms also pass straight between those and the solids, which can speed etching as well as growth, though a step's values are a lone adatom's. Other atoms first have to leave theirs.", "simulation": "Our own mean-field rate equations, with 15 sites a nm² and nothing fitted to measurements, ran from the clean face for up to 100 cycles. Residues can go on building up for thousands, so even a growth that isn't marked as still changing may later fall, or stop. By-products never return, one with a metal, Si or B but no C or H leaves no faster than its vapour pressure in that functional allows (where it isn't also a reactant, and the calculated solids and 100 Pa of O2 can make it up; RPBE's is often many powers of ten above the others', and can give false etching), and the face keeps its structure. In a cycle, residues stay on top and block the face, and a solid that their chemical potentials favour is only noted. The precursor was also run by itself, on the steps that all its cycles on this face share, and once more with its metal's carbides, nitrides, oxides and phosphides free to grow and one atomic layer of the film within reach. Any carbon of its own can also become graphite, with no barrier, in a third such run, and in no other. In those three its own O, and its N except on a nitride, are crowded as its other fragments are. No other solid has a surface of its own, so the model can miss the growth of an oxide that ends a real window. The cycles ended sooner only where they repeated exactly, or were very slow to integrate. Any others are marked as still changing if their deposit varied by over 5% plus 0.005 atoms a nm² in the last 30, unless they swing. A swing's mean can depend on the time steps. The metal and each calculated compound of the film's two elements can grow, with no barrier to nucleation or to mixing, though a bare metal atom reaches a compound only through its pure solid, and one atomic layer of the earlier film can react in each cycle, or in the whole of a reactant's run by itself. Many windows rest on that depth. Bare foreign adatoms that are under 1e-20 a site name no solid, unless the face also holds islands of them, or bare carbon chains.", "crowding": "A fragment's binding weakens as in DFT's layers of it, or of one with the same two or more atoms other than H, and steeply beyond the densest, which a small cell can make too sharp for a large ligand. Any other, and NH3, is raised by the layer's spreading pressure times its van der Waals footprint, and if it's volatile by at most its binding. Any attraction in DFT's layers is left out, unless single atoms gather into islands. A gas with a calculated vapour pressure counts as volatile above 1e-4 Pa, a sharp switch that can itself start or stop the growth. Only this cycle's own layers lend their curves, so another cycle on this face may crowd the same fragment differently. A molecule that may lie on top of the layer takes almost no room, so one that evaporates slowly can pile up past a layer. A metal complex's saddle is raised as its reactants are, and any other by the mean of its two sides. There are no hydrogen bonds between unlike species, so NH3 and H2O are hindered too much. In 5678 of our rev-vdW-DF2 calculations of a fragment or a saddle in a layer of another, made after this rule was chosen, the mean rise was 0.52 eV, and 0.80 eV by this rule, whose mean error was 0.50 eV (77% of the rises' mean size). 40% of those layers were of O, CO, Cl or F, and 75% on pure metals. A full layer can jam, since a step's products need their whole size in it, which can give a false lack of growth. Growth can be very sensitive to those sizes: making one residue 7% smaller cut one cycle's a hundredfold, and giving fragments that differ only in H their own sizes, in place of one, moved some onsets by over 200 K, in several functionals alike. The model also assumes that H crowds only H, that bare metal atoms crowd only each other, that a co-reactant's own O, N, halogen, Si, B, Al or Zn species crowd only each other (but for O beside a halide or oxide precursor), and that all the rest crowd each other. In DFT's layers those groups do crowd each other. The assumption stands in for a real layer's defects and for reactions on top of it, so the groups' amounts can add up to more than a real face holds. One further run has a single group."}, "checks_against_measurements": ["This model missed our pass mark against published processes (70% of each outcome right, and temperatures within 50 K, better than guessing their median and 75% in order). So did an earlier version, whose cases guided its changes. It ran at its own doses, on flat faces, and is fitted to no case, but wasn't built blind to any. Growth counted, self-limited or not, at any temperature that the paper tried, unless one foreign solid stayed favoured. The figures are rev-vdW-DF2's. Its new cases are too few for a pass. Of 6 processes that grew the metal, it grew it in 3, but all of those are just old cases with one more dose. In 6 that grew an oxide or a nitride, it grew no metal, but nothing else either. For 7 precursors, its temperatures of decomposition were a mean 219 K from the published ones (42% of the absolute temperature; +162 K with its sign), or 120 K (23%; +40 K) if their carbon can become graphite, against 85 K for guessing their median. Many of the published ones are only upper bounds, and one is disputed. On the old cases, which are no test of the changes, it grew the metal in 19 of the 24 that did (RPBE in 4, and rev-vdW-DF2 in 2 if every adsorbate crowds every other), and wrongly in 3 of the 11 that didn't. It was off by 78 K (16%; +58 K) in 18 lowest reported temperatures of growth, against 47 K for guessing, and by 267 K (50%; +255 K) in 8 of decomposition, or 126 K (24%; +37 K) with graphite, against 86 K. Temperatures outside 50 to 650 °C count as those ends, and without graphite 9 of the 15 precursors didn't decompose below 650 °C. Most of the processes that grew the metal burn the ligands of Ru, Rh or Ir, and none confirms the model's growth from a chloride, or of a silicide or an aluminide.", "The model also missed our pass mark on published processes for Co, Cu, Ni, Pt, W and four nitrides, with no silicide or aluminide among them. They were listed beforehand, but the model was then changed after runs on closely related cycles, and a few weren't calculated. In rev-vdW-DF2 it grew the metal in 13 of 15 that did (7 if every adsorbate crowds every other, and 4 in RPBE), though two of those were only a Cu precursor's own decomposition. The count stayed at 13 until more of nitrogen's steps were added, which made it 14, but that came after these results had been seen, so the gain is no test. It grew the metal in just 2 of 12 more that had been set aside as poorer tests. It grew a conducting nitride in 2 of 10 that did, and only from 450 °C. Of 28 that gave an oxide, another nitride or nothing, it wrongly grew the conductor in 11 (4 with that crowding), and nothing in 14. With O₂ or O₃ as the only co-reactant, all 12 processes of Co, Cu, Ni and W really gave oxides, but it gave the metal in 7. It was off by a mean 122 K (23% of the absolute temperature; +89 K with its sign) in 11 lowest reported temperatures of growth, most of all on the nitrides, against 79 K for guessing their median. In 11 temperatures of decomposition, many only bounds and none on Cu or Ni, it was off by 264 K (51%; +264 K), or 135 K (26%; +84 K) with graphite, against 66 K. Those figures count as 650 °C the 2 that didn't grow below that, and the 7 that didn't decompose (1 with graphite).", "Against the tabulated enthalpies of 26 whole reactions of 12 precursors (halides, carbonyls and RuO₄), for each molecule of precursor, the mean absolute error was 1.57 eV (47% of the mean size) in rev-vdW-DF2, 1.59 (47%) in r²SCAN+rVV10, 1.94 (57%) in optB88-vdW and 1.76 (52%) in RPBE. Every one was too far uphill in every method, so the methods' spread doesn't show this error. VASP repeated three of them in all but RPBE, and was a further 0.05 to 0.36 eV uphill (2% to 13% of the error). In rev-vdW-DF2, 93 differences between them of over 0.3 eV (5.1 on average) were 15% off, and 95% had the right sign. So rev-vdW-DF2 missed our pass mark (0.5 eV and 15%). For 3 that burn two precursors' ligands, the mean absolute error was 5.53 eV (8.9% of the mean size) in rev-vdW-DF2, 4.46 (7.1%) in r²SCAN+rVV10, 5.67 (9.1%) in optB88-vdW and 4.88 (7.8%) in RPBE. So rev-vdW-DF2 missed our pass mark (the same).", "Against 15 barriers of small molecules on Ru, Rh, Ir and NiAl, derived from measurements (three are those of functionals that match molecular beams, one of them RPBE), the mean absolute error was 0.41 eV (46% of the mean size) in rev-vdW-DF2, 0.50 (55%) in r²SCAN+rVV10, 0.35 (39%) in optB88-vdW and 0.16 (18%) in RPBE. On average rev-vdW-DF2 put the 7 from the gas 0.56 eV (77%) too low, the 5 splittings on the surface 0.29 eV (31%) too low and the 3 recombinations 0.28 eV (22%) too high. In rev-vdW-DF2, 29 differences between them of over 0.2 eV (0.87 on average) were 58% off, and 86% had the right sign. So rev-vdW-DF2 missed our pass mark (0.2 eV and 25%, with differences under 50% off and 85% right in sign). RPBE met it. Trends between faces are barely tested. No measured case had a halogen, a precursor or a large ligand, or was on Mo or a silicide.", "Against 9 binding energies of H, O and small molecules on Ru, Rh and Ir, derived from measurements, the mean absolute error was 0.33 eV (29% of the mean size) in rev-vdW-DF2, 0.49 (43%) in r²SCAN+rVV10, 0.33 (29%) in optB88-vdW and 0.29 (25%) in RPBE. In rev-vdW-DF2, all of them were too strong. RPBE's error is mostly that of NH₃ and two alkanes, which it binds too weakly or not at all. In rev-vdW-DF2, 7 differences between them of over 0.2 eV (0.61 on average) were 25% off, and 100% had the right sign. So rev-vdW-DF2 missed our pass mark (0.2 eV and 25%, with differences under 50% off and 85% right in sign). Trends between faces are barely tested. No measured case had a halogen, a precursor or a large ligand, or was on Mo or a compound."], "this_network": {"fragments": 46, "steps": {"with a saddle": 68, "with no saddle on their lowest proposed path": 1}, "layers": 13}, "how_steps_are_given": "Each functional's list is the reaction energy and the barrier (electronic, in eV), and log10 of the rate constant per second at 200, 300 and 400 °C. All are for the bare face, and count from reactants that lie apart, so crowding changes them. A rate is the constant times each reactant's coverage, and a landing's is for one site at its dose's pressure. The bonds and the prefactor are rev-vdW-DF2's, and the prefactor goes with the electronic barrier at 300 °C. The lists of fastest steps rank only scissions, chosen transfers and desorption, and not additions or most other reverse steps, which may be faster.", "cycle": {"simulation": "rev-vdW-DF2's at 375 °C", "outcome": "unlimited growth, with solid C favoured", "its last cycle's balance for each Ni atom, to two figures, without traces but with side reactions, which an endless supply of gas can make huge": "Ni(CO)4(g) + 1.1 Al(CH3)3(g) → 0.036 Ni2Al3(s) + 0.0093 Ni3Al4(s) + 0.9 NiAl(s) + 4 CO(g) + 3.1 CH3(g)", "route": "One closed route along that cycle's net flows, for one unit of NiAl. Others run beside it, so its net reaction needn't be the balance. On balance this route takes up no H2.", "net": {"reaction": "Ni(CO)4(g) + Al(CH3)3(g) → NiAl(s) + 4 CO(g) + 3 CH3(g)", "electronic energy, and free energy at 200, 300 and 400 °C with each gas at 1 bar, in eV": {"rev-vdW-DF2": [6.9, 3.27, 2.6, 1.94], "r²SCAN+rVV10": [6.48, 2.85, 2.18, 1.53], "optB88-vdW": [6.86, 3.22, 2.55, 1.9], "RPBE": [6.39, 2.75, 2.09, 1.43]}, "agreement": "The functionals agree on the sign at 300 °C, where they differ by up to 0.51 eV, or 22% of its mean size.", "by_other_methods": {"about": "Enthalpy at 298 K, partly from measurement. The gases and the solid's free atoms are in each method, in Gaussians, with rev-vdW-DF2's vibrations. The atoms condense by their elements' measured enthalpies of sublimation (CRC Handbook, 2000), and a compound forms from its elements in rev-vdW-DF2. It has no spin–orbit coupling, whose lowering of a heavy atom would put deposition further downhill. No rate or simulation uses it. Against the tabulated enthalpies of 12 reductions of gaseous halides and oxides by H₂, the mean absolute error was 0.46 eV (20% of the mean size) in ωB97M-V, 0.55 (23%) in ωB97M(2) and 0.35 (15%) in CCSD(T). So ωB97M-V missed our pass mark (0.5 eV and 15%). On the 26 reactions by which the slabs' methods were checked, the mean absolute error was 0.72 eV (21% of the mean size) in ωB97M-V, 0.85 (25%) in ωB97M(2) and 0.32 (9.4%) in CCSD(T). On the 3 that burn ligands, the mean absolute error was 1.68 eV (2.7% of the mean size) in ωB97M-V, 1.68 (2.7%) in ωB97M(2) and 0.32 (2.1%) in CCSD(T) (on the 1 that gave a value). No scored case had Rh or Ir. The double hybrid ωB97M(2) can break down on Ni and Co complexes: it gives 4.0 eV for Ni(CO)4 → Ni + 4 CO, over twice CCSD(T)'s 1.9. No scored case had Co.", "enthalpy_at_25_°C_eV": {"CCSD(T)": 5.61, "ωB97M-V": 4.75, "ωB97M(2)": 7.99}}}, "doses": [{"dose": "Ni(CO)4", "sum": "Ni(CO)4(g) → Ni(s) + 4 CO(g)", "steps": [{"step": "Ni(CO)4(g) → Ni(CO)4*", "rev-vdW-DF2": [-2.14, 0.0, 3.8, 3.7, 3.7], "r²SCAN+rVV10": [-2.46, 0.0, 3.8, 3.7, 3.7], "optB88-vdW": [-2.34, 0.0, 3.8, 3.7, 3.7], "RPBE": [-0.37, 0.0, 1.5, 0.8, 0.4]}, {"step": "Ni(CO)4* → Ni(CO)3* + CO*", "rev-vdW-DF2": [-0.7, 9.8, 10.2, 10.5], "r²SCAN+rVV10": [-0.89, 0.19, 10.3, 10.7, 10.9], "optB88-vdW": [-0.61, 0.26, 9.5, 10.0, 10.3], "RPBE": [-0.83, 0.23, 9.9, 10.3, 10.6], "bonds_at_the_saddle": "Ni–C 2.79 Å", "log10_prefactor": 12.3}, {"step": "Ni(CO)3* → Ni(CO)2* + CO*", "rev-vdW-DF2": [-0.75, 0.26, 10.2, 10.6, 11.0], "r²SCAN+rVV10": [-0.86, 0.33, 9.4, 10.0, 10.5], "optB88-vdW": [-0.79, 0.27, 10.1, 10.6, 10.9], "RPBE": [-0.78, 0.19, 10.9, 11.3, 11.5], "bonds_at_the_saddle": "Ni–C 2.67 Å", "log10_prefactor": 13.0}, {"step": "Ni(CO)2* → Ni(CO)* + CO*", "rev-vdW-DF2": [0.27, 0.85, 4.0, 5.5, 6.6], "r²SCAN+rVV10": [0.31, 1.1, 1.4, 3.4, 4.8], "optB88-vdW": [0.19, 0.81, 4.4, 5.9, 6.9], "RPBE": [0.59, 0.83, 4.2, 5.7, 6.8], "bonds_at_the_saddle": "Ni–C 2.67 Å", "log10_prefactor": 13.0}, {"step": "Ni(CO)* → Ni* + CO*", "rev-vdW-DF2": [0.51, 0.95, 2.9, 4.6, 5.8], "r²SCAN+rVV10": [0.51, 1.1, 1.2, 3.2, 4.7], "optB88-vdW": [0.42, 0.89, 3.5, 5.1, 6.2], "RPBE": [0.84, 0.94, 3.0, 4.7, 5.9], "bonds_at_the_saddle": "Ni–C 2.59 Å", "log10_prefactor": 12.9}, {"step": "CO* → CO(g)", "times": "4", "rev-vdW-DF2": [1.4, 1.4, 2.3, 4.8, 6.5], "r²SCAN+rVV10": [1.64, 1.64, -0.2, 2.7, 4.8], "optB88-vdW": [1.44, 1.44, 1.9, 4.5, 6.3], "RPBE": [0.75, 0.75, 9.2, 10.5, 11.4], "log10_prefactor": 17.1}, {"step": "Ni* → Ni(s)", "reaction_energy_eV": {"rev-vdW-DF2": 0.06, "r²SCAN+rVV10": -0.2, "optB88-vdW": 0.13, "RPBE": 0.2}}]}, {"dose": "Al(CH3)3", "sum": "Ni(s) + Al(CH3)3(g) → NiAl(s) + 3 CH3(g)", "steps": [{"step": "Al(CH3)3(g) → Al(CH3)3*", "rev-vdW-DF2": [-1.17, 0.0, 5.0, 4.9, 4.9], "r²SCAN+rVV10": [-1.32, 0.0, 5.0, 4.9, 4.9], "optB88-vdW": [-1.18, 0.0, 5.0, 4.9, 4.9], "RPBE": [-0.38, 0.0, 3.7, 3.2, 2.9]}, {"step": "Al(CH3)3* → Al(CH3)2* + CH3*", "rev-vdW-DF2": [-0.58, 0.0, 12.8, 12.7, 12.7], "r²SCAN+rVV10": [-0.64, 0.02, 12.5, 12.5, 12.5], "optB88-vdW": [-0.58, 0.0, 12.8, 12.8, 12.8], "RPBE": [-0.65, 0.0, 12.9, 12.8, 12.8], "bonds_at_the_saddle": "Al–C 2.43 Å", "log10_prefactor": 12.7}, {"step": "Al(CH3)2* → Al(CH3)* + CH3*", "rev-vdW-DF2": [-0.64, 0.01, 12.8, 12.8, 12.8], "r²SCAN+rVV10": [-0.61, 0.06, 12.3, 12.4, 12.5], "optB88-vdW": [-0.7, 0.0, 12.9, 12.9, 12.9], "RPBE": [-0.75, 0.0, 12.8, 12.8, 12.9], "bonds_at_the_saddle": "Al–C 2.41 Å", "log10_prefactor": 12.9}, {"step": "Al(CH3)* → Al* + CH3*", "rev-vdW-DF2": [-0.22, 0.72, 4.6, 5.9, 6.8], "r²SCAN+rVV10": [-0.18, 0.81, 3.6, 5.1, 6.1], "optB88-vdW": [-0.22, 0.76, 4.2, 5.5, 6.5], "RPBE": [-0.11, 0.93, 2.4, 4.0, 5.2], "bonds_at_the_saddle": "Al–C 2.46 Å", "log10_prefactor": 12.2}, {"step": "CH3* → CH3(g)", "times": "3", "rev-vdW-DF2": [2.63, 2.63, -11.2, -6.5, -3.3], "r²SCAN+rVV10": [2.53, 2.53, -10.2, -5.7, -2.6], "optB88-vdW": [2.64, 2.64, -11.3, -6.7, -3.4], "RPBE": [2.27, 2.27, -7.3, -3.3, -0.6], "log10_prefactor": 16.6}, {"step": "1/3 Ni(s) + Al* → 1/3 NiAl3(s)", "times": "3", "reaction_energy_eV": {"rev-vdW-DF2": -0.47, "r²SCAN+rVV10": -0.54, "optB88-vdW": -0.41, "RPBE": -0.43}}, {"step": "1/2 NiAl3(s) → 1/2 NiAl(s) + Al*", "times": "2", "reaction_energy_eV": {"rev-vdW-DF2": 0.09, "r²SCAN+rVV10": 0.14, "optB88-vdW": 0.04, "RPBE": 0.05}}]}]}, "competing_reactions": {"fastest_steps_of_each_reactant_and_ligand": {"Ni(CO)4*": [{"step": "Ni(CO)4* → Ni(CO)3* + CO*", "values": "as above"}, {"step": "Ni(CO)4* → Ni(CO)4(g)", "rev-vdW-DF2": [2.14, 2.14, -3.6, 0.4, 3.2], "r²SCAN+rVV10": [2.46, 2.46, -6.9, -2.4, 0.8], "optB88-vdW": [2.34, 2.34, -5.7, -1.3, 1.7], "RPBE": [0.37, 0.37, 13.0, 13.1, 13.1], "log10_prefactor": 19.3}], "Al(CH3)3*": [{"step": "Al(CH3)3* → Al(CH3)2* + CH3*", "values": "as above"}, {"step": "Al(CH3)3* → Al(CH3)3(g)", "rev-vdW-DF2": [1.17, 1.17, 5.8, 7.8, 9.2], "r²SCAN+rVV10": [1.32, 1.32, 4.2, 6.5, 8.1], "optB88-vdW": [1.18, 1.18, 5.7, 7.8, 9.2], "RPBE": [0.38, 0.38, 13.0, 13.1, 13.1], "log10_prefactor": 18.1}], "H2*": [{"step": "H2* → H2(g)", "rev-vdW-DF2": [0.05, 0.05, 11.5, 11.4, 11.3], "r²SCAN+rVV10": [0.05, 0.05, 11.5, 11.4, 11.3], "optB88-vdW": [0.06, 0.06, 11.3, 11.3, 11.2], "RPBE": [-0.01, 0.0, 12.1, 11.9, 11.8], "log10_prefactor": 11.8}, {"step": "H2* → 2 H*", "rev-vdW-DF2": [-0.8, 8.2, 8.4, 8.6], "r²SCAN+rVV10": [-0.92, 0.27, 7.9, 8.2, 8.4], "optB88-vdW": [-0.87, 0.26, 8.0, 8.3, 8.5], "RPBE": [-0.73, 0.32, 7.3, 7.7, 8.0], "bonds_at_the_saddle": "H–H 0.92 Å", "log10_prefactor": 10.6}], "CO*": [{"step": "CO* → C* + O*", "rev-vdW-DF2": [-2.45, 0.53, 7.4, 8.4, 9.0], "r²SCAN+rVV10": [-2.65, 0.62, 6.4, 7.5, 8.3], "optB88-vdW": [-2.54, 0.45, 8.2, 9.0, 9.6], "RPBE": [-2.36, 0.56, 7.0, 8.1, 8.8], "bonds_at_the_saddle": "C–O 2.07 Å", "log10_prefactor": 13.0}, {"step": "CO* → CO(g)", "values": "as above"}], "CH3*": [{"step": "CH3* → CH2* + H*", "rev-vdW-DF2": [-0.02, 1.44, -1.7, 0.7, 2.4], "r²SCAN+rVV10": [0.0, 1.56, -2.9, -0.3, 1.5], "optB88-vdW": [-0.07, 1.49, -2.2, 0.3, 2.1], "RPBE": [0.02, 1.5, -2.4, 0.2, 1.9], "bonds_at_the_saddle": "C–H 1.63 Å", "log10_prefactor": 13.4}, {"step": "CH3* → CH3(g)", "values": "as above"}]}, "the_precursor_alone": {"about": "One dose and purge of the precursor on the clean face at 400 °C, in rev-vdW-DF2's simulation.", "gases_given_off_less_taken_up_per_nm2": {"CO(g)": 140000, "Ni(CO)4(g)": -35000}, "left_on_each_nm2": {"Ni*": 12, "C*": 2.6, "O*": 2.6}, "one_of_its_routes": "Ni(CO)4(g) → Ni(s) + 4 CO(g)", "steps": [{"step": "Ni(CO)4(g) → Ni(CO)4*", "values": "as above"}, {"step": "Ni(CO)4* → Ni(CO)3* + CO*", "values": "as above"}, {"step": "Ni(CO)3* → Ni(CO)2* + CO*", "values": "as above"}, {"step": "Ni(CO)2* → Ni(CO)* + CO*", "values": "as above"}, {"step": "Ni(CO)* → Ni* + CO*", "values": "as above"}, {"step": "CO* → CO(g)", "times": "4", "values": "as above"}, {"step": "Ni* → Ni(s)", "values": "as above"}]}, "by_thermodynamics": {"about": "Each reactant's most favourable overall reaction by itself or with the film, whatever its rate, among the calculated solids and this network's gases, by rev-vdW-DF2's free energy at 300 °C.", "Ni(CO)4": {"reaction": "11/3 Ni2Al3(s) + Ni(CO)4(g) → 4/3 Al2O3(s) + 25/3 NiAl(s) + 4 C(s)", "electronic energy, and free energy at 200, 300 and 400 °C with each gas at 1 bar, in eV": {"rev-vdW-DF2": [-15.42, -13.71, -13.37, -13.03], "r²SCAN+rVV10": [-16.81, -15.1, -14.76, -14.42], "optB88-vdW": [-15.7, -13.98, -13.65, -13.3], "RPBE": [-11.75, -10.04, -9.71, -9.36]}, "agreement": "The functionals agree on the sign at 300 °C, where they differ by up to 5.05 eV, or 39% of its mean size."}, "Al(CH3)3": {"reaction": "Al(CH3)3(g) → 1/4 Al4C3(s) + 9/4 CH4(g)", "electronic energy, and free energy at 200, 300 and 400 °C with each gas at 1 bar, in eV": {"rev-vdW-DF2": [-1.58, -1.92, -1.98, -2.05], "r²SCAN+rVV10": [-1.71, -2.04, -2.11, -2.17], "optB88-vdW": [-1.54, -1.87, -1.94, -2.01], "RPBE": [-1.28, -1.62, -1.69, -1.75]}, "agreement": "The functionals agree on the sign at 300 °C, where they differ by up to 0.42 eV, or 22% of its mean size."}, "H2": "none"}, "decomposition_in_the_gas": {"method": "Single points in Gaussian bases in our DFT code, on PBE0-D3(BJ) structures, for the single steps that a search with the learned potential OrbMol-v2 found likeliest. Saddles have transition-state theory's rates, and bonds that break without one a ceiling, from rejoining at every collision. The rates are for 10 Pa of the vapour in 100 Pa of N2, and are forward ones alone, so less is lost where the products rejoin. Surfaces, chains and routes of several steps aren't counted, and can be far faster. Against 5 measured rates of silanes' and aluminium alkyls' eliminations at high pressure, the rates were off by a mean factor of 18.1 in ωB97M-V, 19.8 in PBE0-D3(BJ) and 86.0 in r²SCAN-D4. As free-energy barriers, in ωB97M-V, 8 differences between them of over 0.2 eV (0.68 on average) were 29% off, and 100% had the right sign. So ωB97M-V missed our pass mark (tenfold, with differences under 50% off and 85% right in sign). No transition metal's rate was checked, nor the slowing at low pressure. These rates aren't in the simulation.", "Ni(CO)4": {"fastest_at_400_°C": "Ni(CO)4 → Ni(CO)3 + CO", "doubts": ["Some of these results are doubtful; see the notes after them."], "log10 of a ceiling on the calculated channels' forward rate per second at 200, 300 and 400 °C": {"ωB97M-V": [4.4, 5.4, 6.0], "PBE0-D3(BJ)": [3.4, 4.7, 5.5], "r²SCAN-D4": [1.8, 3.6, 4.7], "ωB97M(2)": [0.3, 2.5, 3.9], "CCSD(T)": [2.6, 4.2, 5.1]}, "notes_on_the_results": {"doubts": ["ωB97M-V's energy of Ni(CO)4 → Ni(CO)3 + CO is 29 kJ/mol below CCSD(T)'s 131 (both electronic), so the main value is unsure."]}}, "Al(CH3)3": {"fastest_at_400_°C": "Al(CH3)3 → Al(CH3)2 + CH3", "log10 of a ceiling on the calculated channels' forward rate per second at 200, 300 and 400 °C": {"ωB97M-V": [-21.6, -14.8, -9.9], "PBE0-D3(BJ)": [-18.9, -12.6, -8.1], "r²SCAN-D4": [-17.6, -11.4, -7.1], "ωB97M(2)": [-21.1, -14.3, -9.6], "CCSD(T)": [-20.3, -13.7, -9.0]}}, "H2": {"fastest_at_400_°C": "H2 → 2 H", "log10 of a ceiling on the calculated channels' forward rate per second at 200, 300 and 400 °C": {"ωB97M-V": [-39.8, -31.6, -25.8], "PBE0-D3(BJ)": [-38.0, -30.1, -24.5], "r²SCAN-D4": [-39.4, -31.3, -25.6], "ωB97M(2)": [-39.8, -31.6, -25.8], "CCSD(T)": [-40.2, -31.9, -26.1]}}}}, "simulated_growth": {"about": "Simulated every 25 °C. Growth is the metal's atoms a nm² in the last cycle, and counts from 0.15. It's unlimited, as in chemical vapour deposition, if it's over 30 or if a dose of the precursor by itself still deposits over a quarter as much after 200 to 1,900 s of it, on the shared steps, which lack any traps or routes that this cycle's add. That deposit may then still be changing, by tenfold or more. What one reactant deposits otherwise is named at about that share, and etching is a net loss of the metal. Such rates assume an endless supply of gas. Self-limited growth needn't be saturated, since the cycle may clear the residues that stop a reactant by itself. A window is where growth is self-limited, the metal's share of the deposit is within 9 at.% of the film's, the precursor doesn't go on depositing with its residues, and no foreign solid is named. One is named only if it's favoured at the end of every dose (in unlimited growth, of the precursor's), among the elements and the incomplete set of compounds, nearly all binary, that were calculated. The face also has to hold over one atom a nm² of each of its foreign elements, even if only in whole ligands, so a solid may be favoured within a window too. Of several, the one that gains most for each of its atoms is named, though another may be more stable. Where the cycles swing, and no solid passes that test in all of them, one that passes it in over half of them is named. All four functionals put every checked deposition from a halide, a carbonyl or RuO4 too far uphill, by about half of its enthalpy's mean size, so a lack of growth, or etching, may be false even where they agree.", "doubt": "Any metal from the precursor by itself grows at this compound face's rates, though it would soon cover the face, so such growth may be false. The precursor's carbon has no sink in the model's main runs, so any that stays shuts the face, and limits the growth by assumption. A lack of deposition by the precursor alone, or a window's upper end, is therefore no sign that it's stable. In the other limit, if its carbon can also become graphite with no barrier, which may be too easy, the precursor alone first goes on depositing at 75 °C in rev-vdW-DF2. Only bare C atoms and chains become graphite, so any other fragments can jam the face, and delay that by over 100 K. Near or below the simulated amounts of C*, DFT's layers rebuild the face or react, so their saturation is unsure, and a real face may go on reacting.", "rev-vdW-DF2": {"outcomes": {"50 to 275 °C": "no growth of Ni2Al3, with solid C favoured", "300 to 325 °C": "no growth of Ni2Al3, with solid C favoured; the precursor by itself deposits more if its residues can form Ni3C (which is unstable to its elements at 300 °C, and so stands for an impure film)", "350 °C": "no growth of Ni2Al3, with solid C favoured; the co-reactant by itself, from the clean face, goes on depositing its own metal", "375 to 450 °C": "unlimited growth, with solid C favoured", "475 to 525 °C": "unlimited growth, with solid C favoured; a dose converts or removes nearly all of the main solid within reach, so the amounts may depend on that assumed depth", "550 to 625 °C": "unlimited growth, off the film's composition, with solid C favoured; a dose converts or removes nearly all of the main solid within reach, so the amounts may depend on that assumed depth; the co-reactant by itself, from the clean face, goes on depositing its own metal", "650 °C": "unlimited growth, off the film's composition, with solid C favoured; the co-reactant by itself, from the clean face, goes on depositing its own metal"}, "°C": [100, 150, 200, 250, 300, 350, 400], "Ni in a cycle": [0.026, 0, 0, 0, 0, 0.0087, 300], "Al in a cycle": [0.015, 0, 0.037, 0, 0, 0.016, 310], "Ni from the precursor alone, with no sink for its carbon": [5.0, 75, 480, 2000, 3700, 1200, 430], "the same if its residues can form solids": [5.3, 81, 530, 1700, 6000, 280, 3.3], "Ni from the precursor alone, if its residues can form solids, and its carbon graphite, with no barrier": [5.0, 74, 480, 1700, 5900, 270, 3.3], "atoms from Al(CH3)3 alone, in one dose after a long exposure of the clean face": [0, 0, 0, 0, 0.021, 0.39, 3.5], "still_changing_in_the_last_cycle": "50, 100, 225 to 250 and 475 °C", "earlier_cycles_that_did_grow_where_the_last_doesn't,_if_ten_or_more": {"50 °C": 34, "125 °C": 17, "225 °C": 32, "250 °C": 13}, "C left in broken ligands by its first dose": [0.85, 1.3, 1.3, 1.3, 1.5, 1.5, 2.6], "at_350_°C_where_the_cycles_give_no_growth": {"left_on_each_nm2": {"Al*": 5.4, "CH*": 4.0, "O*": 1.5, "Al(CH3)*": 0.96}, "most_limiting_step": "CH3* → CH2* + H*, in the dose and purge of Al(CH3)3. Its barrier on the bare face is 1.44 eV. Made ten times faster both ways, it raises the growth a few cycles later from 0.0087 to 0.62, the most of 27 tried that pile up no residue. Over the last 20 of 200 more cycles the mean growth is 0.62 with that haste, and 0.0087 without."}}, "r²SCAN+rVV10": {"outcomes": {"50 to 100 °C": "no growth of Ni2Al3, with solid C favoured", "125 °C": "unlimited growth, off the film's composition, with solid C favoured", "150 to 250 °C": "no growth of Ni2Al3, with solid C favoured", "275 to 300 °C": "no growth of Ni2Al3, with solid C favoured; the co-reactant by itself, from the clean face, goes on depositing its own metal", "325 °C": "the cycles deposit an excess of the co-reactant's metal, with solid C favoured; the co-reactant by itself, from the clean face, goes on depositing its own metal", "350 to 375 °C": "the cycles deposit an excess of the co-reactant's metal, with solid C favoured; the co-reactant by itself, from the clean face, goes on depositing its own metal; the precursor by itself deposits more if its residues can form Ni3C (which is unstable to its elements at 300 °C, and so stands for an impure film)", "400 °C": "unlimited growth, off the film's composition, with solid C favoured; the co-reactant by itself, from the clean face, goes on depositing its own metal; the precursor by itself deposits more if its residues can form Ni3C (which is unstable to its elements at 300 °C, and so stands for an impure film)", "425 to 450 °C": "unlimited growth, off the film's composition, with solid C favoured; the co-reactant by itself, from the clean face, goes on depositing its own metal", "475 to 650 °C": "unlimited growth, off the film's composition, with solid C favoured; a dose converts or removes nearly all of the main solid within reach, so the amounts may depend on that assumed depth; the co-reactant by itself, from the clean face, goes on depositing its own metal"}, "°C": [100, 150, 200, 250, 300, 350, 400], "Ni in a cycle": [0.078, 0.0058, 0, 0, 0, 0.0058, 14], "Al in a cycle": [0.015, 0.0078, 0, 0, 0.76, 8.7, 83], "Ni from the precursor alone, with no sink for its carbon": [0, 0.92, 17, 200, 1900, 8300, 1700], "the same if its residues can form solids": [0, 0.84, 19, 150, 1400, 11000, 2700], "Ni from the precursor alone, if its residues can form solids, and its carbon graphite, with no barrier": [0, 0.82, 17, 150, 1400, 11000, 2700], "atoms from Al(CH3)3 alone, in one dose after a long exposure of the clean face": [0, 0, 0, 0.041, 0.77, 8.7, 41], "still_changing_in_the_last_cycle": "100 to 125, 225 and 275 °C", "earlier_cycles_that_did_grow_where_the_last_doesn't,_if_ten_or_more": {"150 °C": 32}, "C left in broken ligands by its first dose": [0.1, 0.64, 1.2, 1.4, 1.6, 1.5, 1.5], "at_100_°C_where_the_cycles_give_no_growth": {"left_on_each_nm2": {"CH3*": 3.1, "Ni(CO)2*": 2.1, "H*": 1.9, "Ni(CO)*": 0.14}, "most_limiting_step": "None was confirmed. Making Ni(CO)2* → Ni(CO)* + CO* ten times faster both ways raises the growth a few cycles later from 0.076 to 0.13, the most of 8 tried that pile up no residue, but that gain fades. Over the last 20 of 200 more cycles the mean growth is 0.045 with that haste, and 0.05 without. No other step was followed so long."}}, "optB88-vdW": {"outcomes": {"50 to 75 °C": "no growth of Ni2Al3, with solid C favoured", "100 °C": "unlimited growth, off the film's composition, with solid C favoured", "125 to 275 °C": "no growth of Ni2Al3, with solid C favoured", "300 to 325 °C": "no growth of Ni2Al3, with solid C favoured; the precursor by itself deposits more if its residues can form Ni3C (which is unstable to its elements at 300 °C, and so stands for an impure film)", "350 °C": "no growth of Ni2Al3, with solid C favoured; the co-reactant by itself, from the clean face, goes on depositing its own metal", "375 °C": "unlimited growth, with solid C favoured; the co-reactant by itself, from the clean face, goes on depositing its own metal", "400 to 475 °C": "unlimited growth, off the film's composition, with solid C favoured", "500 to 550 °C": "unlimited growth, with solid C favoured; a dose converts or removes nearly all of the main solid within reach, so the amounts may depend on that assumed depth", "575 to 600 °C": "unlimited growth, off the film's composition, with solid C favoured; a dose converts or removes nearly all of the main solid within reach, so the amounts may depend on that assumed depth", "625 to 650 °C": "unlimited growth, off the film's composition, with solid C favoured; a dose converts or removes nearly all of the main solid within reach, so the amounts may depend on that assumed depth; the co-reactant by itself, from the clean face, goes on depositing its own metal"}, "°C": [100, 150, 200, 250, 300, 350, 400], "Ni in a cycle": [0.18, 0, 0.13, 0, 0, 0.0065, 1800], "Al in a cycle": [0, 0, 0.049, 0, 0, 0.01, 230], "Ni from the precursor alone, with no sink for its carbon": [22, 310, 1600, 5300, 25, 2.4, 2.3], "the same if its residues can form solids": [24, 350, 1500, 140, 230, 1.9, 0.68], "Ni from the precursor alone, if its residues can form solids, and its carbon graphite, with no barrier": [21, 300, 1300, 140, 200, 1.9, 0.67], "atoms from Al(CH3)3 alone, in one dose after a long exposure of the clean face": [0, 0, 0, 0, 0, 0.28, 2.5], "still_changing_in_the_last_cycle": "125, 200 to 225 and 425 to 450 °C", "earlier_cycles_that_did_grow_where_the_last_doesn't,_if_ten_or_more": {"50 °C": 10, "125 °C": 32, "225 °C": 29, "250 °C": 14}, "C left in broken ligands by its first dose": [1.5, 1.7, 1.7, 1.8, 2.0, 2.6, 3.2], "at_75_°C_where_the_cycles_give_no_growth": {"left_on_each_nm2": {"Ni*": 9.1, "CH3*": 6.4, "H*": 2.6, "O*": 1.2}, "most_limiting_step": "None was confirmed. Making 1/3 Ni(s) + Al* → 1/3 NiAl3(s) ten times faster both ways raises the growth a few cycles later from 0.003 to 0.0078, the most of 15 tried that pile up no residue, but that gain fades. Over the last 20 of 200 more cycles the mean growth is 0.063 with that haste, and 0.063 without. No other step was followed so long."}}, "RPBE": {"outcomes": {"50 to 275 °C": "no growth of Ni2Al3, with solid C favoured", "300 to 325 °C": "no growth of Ni2Al3, with solid C favoured; the co-reactant by itself, from the clean face, goes on depositing its own metal", "350 to 525 °C": "the cycles deposit an excess of the co-reactant's metal, with solid C favoured; the co-reactant by itself, from the clean face, goes on depositing its own metal", "550 °C": "the cycles deposit an excess of the co-reactant's metal, with solid Al4C3 favoured; the co-reactant by itself, from the clean face, goes on depositing its own metal", "575 to 650 °C": "the cycles deposit an excess of the co-reactant's metal, with solid C favoured; the co-reactant by itself, from the clean face, goes on depositing its own metal"}, "°C": [100, 150, 200, 250, 300, 350, 400], "Ni in a cycle": [0, 0, 0, 0, 0, 0, 0], "Al in a cycle": [0, -0.01, 0, 0, 0.02, 3.3, 27], "Ni from the precursor alone, with no sink for its carbon": [0, 0.025, 0.025, 0.036, 0.028, 0.029, 0.025], "Ni from the precursor alone, if its residues can form solids, and its carbon graphite, with no barrier": [0, 0.029, 0.025, 0.05, 0.034, 0.029, 0.028], "atoms from Al(CH3)3 alone, in one dose after a long exposure of the clean face": [0, 0, 0, 0.0074, 0.31, 3.5, 4.7], "still_changing_in_the_last_cycle": "50 and 150 °C", "C left in broken ligands by its first dose": [0.088, 0.057, 0.02, 0.009, 0, 0, 0], "at_325_°C_where_the_cycles_give_no_growth": {"left_on_each_nm2": {"Al*": 11, "CH*": 4.2, "Al(CH3)*": 0.75}}}, "rev-vdW-DF2, if every adsorbate crowds every other": {"50 to 75 °C": "no growth of Ni2Al3, with solid C favoured", "100 °C": "unlimited growth, off the film's composition, with solid C favoured", "125 to 150 °C": "no growth of Ni2Al3, with solid C favoured", "175 to 225 °C": "unlimited growth, off the film's composition, with solid C favoured", "250 to 275 °C": "no growth of Ni2Al3, with solid C favoured", "300 °C": "no growth of Ni2Al3, with solid C favoured; the precursor by itself deposits more if its residues can form Ni3C (which is unstable to its elements at 300 °C, and so stands for an impure film)", "325 to 350 °C": "unlimited growth, off the film's composition, with solid C favoured; the precursor by itself deposits more if its residues can form Ni3C (which is unstable to its elements at 300 °C, and so stands for an impure film)", "375 to 400 °C": "unlimited growth, off the film's composition, with solid C favoured; the co-reactant by itself, from the clean face, goes on depositing its own metal; the precursor by itself deposits more if its residues can form Ni3C (which is unstable to its elements at 300 °C, and so stands for an impure film)", "425 °C": "unlimited growth, with solid C favoured; the co-reactant by itself, from the clean face, goes on depositing its own metal; the precursor by itself deposits more if its residues can form Ni3C (which is unstable to its elements at 300 °C, and so stands for an impure film)", "450 to 500 °C": "unlimited growth, off the film's composition, with solid C favoured; the co-reactant by itself, from the clean face, goes on depositing its own metal; the precursor by itself deposits more if its residues can form Ni3C (which is unstable to its elements at 300 °C, and so stands for an impure film)", "525 to 550 °C": "unlimited growth, with solid C favoured; the co-reactant by itself, from the clean face, goes on depositing its own metal; the precursor by itself deposits more if its residues can form Ni3C (which is unstable to its elements at 300 °C, and so stands for an impure film)", "575 °C": "unlimited growth, with solid C favoured; the co-reactant by itself, from the clean face, goes on depositing its own metal", "600 to 650 °C": "unlimited growth, off the film's composition, with solid C favoured; the co-reactant by itself, from the clean face, goes on depositing its own metal"}}, "one_simulated_cycle": {"about": "Cycle 100 of rev-vdW-DF2's simulation at 375 °C, on each nm². Only the largest amounts are given.", "doses": [{"dose": "Ni(CO)4", "gases_given_off_less_taken_up": {"CO(g)": 550, "Ni(CO)4(g)": -140, "H2(g)": 0.005}, "left_after_its_purge": {"Ni*": 12, "CH*": 3.3, "O*": 1.9, "C*": 0.52}, "change_in_solids": {"Ni(s)": 110, "Ni3Al(s)": 7.9, "NiAl(s)": -6.6, "Ni2Al3(s)": -0.27, "Ni3Al4(s)": -0.068}}, {"dose": "Al(CH3)3", "gases_given_off_less_taken_up": {"CH3(g)": 430, "Al(CH3)3(g)": -150, "H2(g)": 8.3, "C2H2(g)": 0.42, "AlH(CH3)2(g)": 0.38, "CH4(g)": 0.076}, "left_after_its_purge": {"C*": 7.2, "O*": 1.9, "CH*": 0.94, "Al*": 0.21}, "change_in_solids": {"NiAl(s)": 130, "Ni(s)": -110, "Ni3Al(s)": -7.9, "Ni2Al3(s)": 6.3, "Ni3Al4(s)": 1.4}}, {"dose": "H2", "gases_given_off_less_taken_up": {"H2(g)": -6.9, "Al(CH3)3(g)": 1.1, "C2H2(g)": 0.33, "CH3(g)": 0.17, "C2H4(g)": 0.11, "CH4(g)": 0.02}, "left_after_its_purge": {"CH*": 3.3, "O*": 1.9, "C*": 0.51, "Al*": 0.21}, "change_in_solids": {"NiAl(s)": 2.2, "Ni2Al3(s)": -1.0, "Ni3Al4(s)": -0.048}}]}, "simulated_window_up_to_400_°C": {"rev-vdW-DF2": "none", "r²SCAN+rVV10": "none", "optB88-vdW": "none", "RPBE": "none", "agreement": "No functional has one.", "rev-vdW-DF2, if every adsorbate crowds every other": "none"}}